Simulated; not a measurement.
{"material": "amorphous Ta₀.₇Y₀.₃O₁.₆N₀.₄ on GaN", "family": "amorphous insulators on GaN and silicon carbide", "design": {"channel": "GaN", "host": "Ta", "guest": "Y", "share": 0.3, "nitrogen": 0.2}, "what": "one cell of amorphous Ta₀.₇Y₀.₃O₁.₆N₀.₄", "formula": "Ta23Y10N13O53", "method": "Quenched from the melt with the learned potential PET-MAD, which also gave the vibrations, and relaxed with its cell in r²SCAN (our DFT code). The gap with vibrations is from one snapshot, so its difference from the gap at rest is noisy. A gap is at Γ. It passes over one filled level for every 20 anions, and up to as many empty ones that are spread over fewer than ten atoms. The optical permittivity is from r²SCAN in VASP.", "check_against_measurements": {"summary": "Barriers for holes were compared with 18 photoemission values from three groups, mostly of simple oxides on GaN. A change of insulator within one group's values was 0.63 eV off, against 1.03 eV for predicting no change, but among the metal oxides alone it was hardly better than predicting no change. Barriers for electrons failed the same check (1.6 eV off, no better than no change), and oxynitrides, the interface's own dipole and the other properties are unchecked.", "properties": {"barrier for holes": {"bar": "missed, with an error in a change of 0.63 eV, where 0.5 was allowed and predicting no change gives 1.03", "least_change_taken_as_resolved": "0.65 eV"}}, "failed": {"barrier for electrons": "an error in a change of 1.63 eV, against a bar of 0.50 and 1.60 for predicting no change"}}, "known_limit": "Against 12 measured cases on GaN and SiC, ten of this method's conduction edges were within about 0.8 eV, as often high as low. MgO's was about 3 eV too low, and that of an oxide of Al and Ti 1.5 eV too high. So a change in the barrier for electrons between insulators was no better than predicting none.", "caveats": ["By our own rule, a cell is partly crystallised if its cations' strongest Bragg peak is over half a perfect crystal's. Glassy ones have 0.15 to 0.4 of it, and some lie between.", "The hybrid's gaps of these glasses can miss those of real films by about 2 eV either way. Silica's is 9.9 eV against a measured 8.9 (Afanas'ev and Stesmans, 2000), and MgO's barriers on GaN are 2.3 eV for holes and 0.1 for electrons, against a measured 1.2 and 2.8 (Supardan and colleagues, 2019)."], "quench_ps": 13.8, "partly_crystallised": false, "density_g_cm3": 7.306, "optical_permittivity_zz": 4.835, "gap_ev": {"r2scan": 3.261, "hse06": 4.137, "dielectric_dependent_pbe0": 4.542, "dielectric_dependent_pbe0_with_vibrations": 4.255}, "cations": {"Ta": {"anions_around": 5.478, "median_bond_angstrom": 1.975}, "Y": {"anions_around": 7.3, "median_bond_angstrom": 2.355}}, "largest_force_left_ev_angstrom": 0.071, "structure_from_learned_potential": {"lattice_angstrom": [[11.134, 0.0, 0.0], [0.0, 11.134, 0.0], [0.0, 0.0, 11.134]], "sites_fractional": [["Ta", 0.9527, 0.8102, 0.5736], ["O", 0.7253, 0.0367, 0.7742], ["N", 0.2909, 0.8269, 0.0015], ["O", 0.3872, 0.1662, 0.1238], ["Ta", 0.3686, 0.7556, 0.1306], ["Ta", 0.5853, 0.6106, 0.3723], ["Y", 0.9691, 0.3589, 0.2339], ["Ta", 0.3566, 0.9124, 0.3585], ["O", 0.4905, 0.0064, 0.439], ["N", 0.1636, 0.2832, 0.0659], ["O", 0.8582, 0.2408, 0.0913], ["Ta", 0.9252, 0.6431, 0.8482], ["N", 0.9917, 0.9416, 0.6784], ["O", 0.2208, 0.5311, 0.4482], ["N", 0.5838, 0.5521, 0.7483], ["Y", 0.3589, 0.0314, 0.9707], ["Ta", 0.513, 0.7015, 0.6886], ["N", 0.6424, 0.9611, 0.0272], ["Ta", 0.0533, 0.0467, 0.3902], ["O", 0.0404, 0.1758, 0.7853], ["O", 0.5284, 0.1811, 0.949], ["O", 0.9914, 0.3643, 0.9115], ["O", 0.0061, 0.1263, 0.5246], ["O", 0.4209, 0.4167, 0.0725], ["O", 0.1939, 0.3616, 0.7179], ["Ta", 0.1203, 0.0344, 0.7374], ["O", 0.2361, 0.0331, 0.3389], ["O", 0.9543, 0.9645, 0.0225], ["Y", 0.0868, 0.4752, 0.5923], ["Ta", 0.608, 0.8781, 0.1803], ["Ta", 0.099, 0.8842, 0.038], ["O", 0.7954, 0.2876, 0.3754], ["O", 0.7813, 0.2536, 0.8353], ["O", 0.2231, 0.4573, 0.9309], ["Ta", 0.2455, 0.4389, 0.1144], ["Ta", 0.6276, 0.9309, 0.8589], ["O", 0.2811, 0.1933, 0.8449], ["Ta", 0.6662, 0.921, 0.4476], ["O", 0.6521, 0.3912, 0.0024], ["N", 0.5803, 0.7778, 0.3568], ["Ta", 0.3261, 0.2378, 0.6603], ["N", 0.4763, 0.1516, 0.6113], ["O", 0.3646, 0.7034, 0.7557], ["O", 0.8154, 0.5082, 0.8578], ["O", 0.8722, 0.7281, 0.7181], ["Y", 0.226, 0.6543, 0.8891], ["Ta", 0.4245, 0.9876, 0.6231], ["O", 0.1871, 0.0344, 0.0979], ["O", 0.6836, 0.5737, 0.2343], ["N", 0.4732, 0.981, 0.8005], ["O", 0.0509, 0.7405, 0.9357], ["O", 0.6196, 0.7619, 0.8289], ["Y", 0.8661, 0.153, 0.6681], ["O", 0.2759, 0.304, 0.5127], ["O", 0.2872, 0.6086, 0.084], ["Y", 0.1116, 0.6755, 0.3422], ["Ta", 0.8248, 0.6417, 0.1661], ["O", 0.2939, 0.7603, 0.2996], ["O", 0.439, 0.5483, 0.3112], ["O", 0.5309, 0.7187, 0.0838], ["O", 0.7652, 0.8017, 0.1782], ["N", 0.432, 0.9171, 0.1959], ["O", 0.4571, 0.353, 0.7101], ["O", 0.4865, 0.6049, 0.5415], ["O", 0.058, 0.8781, 0.4425], ["O", 0.5656, 0.8525, 0.6057], ["Ta", 0.5744, 0.4518, 0.6074], ["O", 0.5932, 0.2524, 0.227], ["Ta", 0.5247, 0.2867, 0.0821], ["Ta", 0.1477, 0.3092, 0.8782], ["O", 0.8191, 0.6847, 0.9901], ["Ta", 0.8276, 0.353, 0.9624], ["N", 0.6741, 0.9979, 0.2913], ["Ta", 0.8257, 0.403, 0.4908], ["O", 0.3376, 0.8636, 0.5223], ["N", 0.2624, 0.0646, 0.639], ["O", 0.086, 0.1999, 0.2938], ["Y", 0.8226, 0.0486, 0.1324], ["O", 0.7196, 0.0656, 0.5276], ["O", 0.6857, 0.3131, 0.6051], ["Y", 0.6375, 0.5896, 0.9413], ["O", 0.8704, 0.4788, 0.1036], ["O", 0.0912, 0.8063, 0.1802], ["O", 0.9201, 0.3563, 0.6248], ["N", 0.7013, 0.5285, 0.4932], ["O", 0.9289, 0.6525, 0.2875], ["O", 0.8087, 0.8311, 0.488], ["N", 0.2945, 0.3374, 0.2608], ["Ta", 0.3413, 0.4237, 0.396], ["O", 0.9682, 0.4534, 0.4149], ["O", 0.0627, 0.5735, 0.7764], ["Ta", 0.2252, 0.176, 0.1874], ["O", 0.038, 0.667, 0.542], ["O", 0.4972, 0.371, 0.4608], ["Y", 0.6082, 0.1952, 0.4173], ["O", 0.1738, 0.9649, 0.8755], ["O", 0.1163, 0.5006, 0.2062], ["Y", 0.5943, 0.205, 0.7709], ["O", 0.9249, 0.0272, 0.2943]]}, "structure_after_r2scan": {"lattice_angstrom": [[11.306, -0.288, 0.11], [-0.288, 11.196, 0.027], [0.11, 0.027, 10.926]], "sites_fractional": [["Ta", 0.9573, 0.797, 0.5663], ["O", 0.7351, 0.0362, 0.7778], ["N", 0.2901, 0.8334, 0.0013], ["O", 0.3792, 0.1689, 0.1207], ["Ta", 0.3667, 0.7621, 0.1288], ["Ta", 0.59, 0.6076, 0.3683], ["Y", 0.9711, 0.3552, 0.2293], ["Ta", 0.3472, 0.9165, 0.3616], ["O", 0.4888, 0.0019, 0.4398], ["N", 0.1581, 0.2796, 0.0647], ["O", 0.8564, 0.2424, 0.0947], ["Ta", 0.9244, 0.6429, 0.8407], ["N", 0.0222, 0.896, 0.687], ["O", 0.2236, 0.525, 0.4471], ["N", 0.5853, 0.5546, 0.7524], ["Y", 0.3533, 0.0387, 0.9649], ["Ta", 0.5173, 0.7018, 0.693], ["N", 0.6503, 0.9649, 0.031], ["Ta", 0.0534, 0.0434, 0.3962], ["O", 0.0336, 0.1643, 0.7909], ["O", 0.5259, 0.1857, 0.948], ["O", 0.988, 0.3595, 0.9104], ["O", 0.0136, 0.1023, 0.5488], ["O", 0.4213, 0.4222, 0.0579], ["O", 0.1908, 0.3559, 0.713], ["Ta", 0.117, 0.0288, 0.733], ["O", 0.2343, 0.0375, 0.3449], ["O", 0.9575, 0.9621, 0.0252], ["Y", 0.0862, 0.4735, 0.593], ["Ta", 0.6117, 0.8778, 0.1869], ["Ta", 0.0964, 0.8837, 0.0357], ["O", 0.7919, 0.292, 0.3705], ["O", 0.7753, 0.2571, 0.8382], ["O", 0.2152, 0.4574, 0.9269], ["Ta", 0.2487, 0.4406, 0.1066], ["Ta", 0.6294, 0.9335, 0.8624], ["O", 0.2781, 0.1994, 0.8451], ["Ta", 0.6716, 0.9245, 0.4575], ["O", 0.6541, 0.3935, 0.0091], ["N", 0.5988, 0.7735, 0.3614], ["Ta", 0.3286, 0.2391, 0.6635], ["N", 0.4748, 0.154, 0.6053], ["O", 0.3686, 0.698, 0.7582], ["O", 0.8194, 0.5042, 0.8583], ["O", 0.8626, 0.7072, 0.7032], ["Y", 0.2207, 0.6564, 0.8865], ["Ta", 0.4225, 0.9899, 0.6241], ["O", 0.1831, 0.0312, 0.1071], ["O", 0.6803, 0.5772, 0.2177], ["N", 0.4811, 0.9871, 0.8007], ["O", 0.0507, 0.7444, 0.927], ["O", 0.6187, 0.7652, 0.8326], ["Y", 0.8657, 0.1651, 0.6737], ["O", 0.2824, 0.2985, 0.5108], ["O", 0.289, 0.6107, 0.0786], ["Y", 0.1067, 0.66, 0.3331], ["Ta", 0.8284, 0.6486, 0.1657], ["O", 0.2833, 0.7652, 0.2974], ["O", 0.4388, 0.5542, 0.3093], ["O", 0.5262, 0.724, 0.0814], ["O", 0.768, 0.8051, 0.1746], ["N", 0.4394, 0.9145, 0.2053], ["O", 0.4611, 0.3492, 0.7123], ["O", 0.498, 0.6054, 0.5435], ["O", 0.0572, 0.8739, 0.4311], ["O", 0.5645, 0.8558, 0.6061], ["Ta", 0.5783, 0.455, 0.6092], ["O", 0.5788, 0.2594, 0.2301], ["Ta", 0.5171, 0.2918, 0.0814], ["Ta", 0.1387, 0.304, 0.8768], ["O", 0.8201, 0.6856, 0.9843], ["Ta", 0.8243, 0.3574, 0.9667], ["N", 0.6763, 0.001, 0.2943], ["Ta", 0.8245, 0.4071, 0.4861], ["O", 0.3333, 0.8618, 0.5265], ["N", 0.266, 0.063, 0.6435], ["O", 0.087, 0.2014, 0.3044], ["Y", 0.8274, 0.0466, 0.1337], ["O", 0.7139, 0.0756, 0.5351], ["O", 0.686, 0.3205, 0.6044], ["Y", 0.6339, 0.5917, 0.951], ["O", 0.8753, 0.4843, 0.1056], ["O", 0.0821, 0.7902, 0.1718], ["O", 0.9191, 0.3552, 0.6202], ["N", 0.7066, 0.5295, 0.485], ["O", 0.9181, 0.6577, 0.2999], ["O", 0.8123, 0.8515, 0.4991], ["N", 0.294, 0.342, 0.2546], ["Ta", 0.3427, 0.4244, 0.3954], ["O", 0.9715, 0.4546, 0.4096], ["O", 0.0616, 0.573, 0.7733], ["Ta", 0.2203, 0.1797, 0.1896], ["O", 0.0399, 0.6586, 0.5331], ["O", 0.4987, 0.381, 0.46], ["Y", 0.6046, 0.1961, 0.4176], ["O", 0.1731, 0.9728, 0.8774], ["O", 0.1179, 0.4977, 0.1988], ["Y", 0.5956, 0.1987, 0.7663], ["O", 0.9239, 0.0304, 0.3038]]}, "run_times": ["r²SCAN and HSE06 on the channel's crystal in our DFT code (4 atoms): 11 s on 16 vCPUs (Intel Xeon).", "melt, quench and vibrations of the glass with PET-MAD, 6 runs (99 atoms): 1,079 to 2,086 s each on 4 vCPUs (AMD EPYC, Intel Xeon).", "r²SCAN relaxation of the glass in our DFT code, 6 runs (99 atoms): 281 to 701 s each on 16 vCPUs (Intel Xeon).", "levels of the glass in our DFT code, once with HSE06 and twice with dielectric-dependent PBE0, 6 runs (99 atoms): 292 to 492 s each on 16 vCPUs (Intel Xeon).", "melt and quench of the insulator on the channel with PET-MAD, 10 runs (284 atoms): 744 to 3,537 s each on 16 vCPUs (AMD EPYC, Intel Xeon).", "r²SCAN relaxation of the stack in our DFT code, 10 runs (374 atoms): 441 to 2,018 s each on 16 vCPUs (Intel Xeon)."]}